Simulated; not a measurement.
{"formula": "Sb2S3", "space_group": "Pnma", "property": "relaxed structure and formation energy", "method": {"name": "r²SCAN+rVV10", "program": "our DFT code", "known_error": "On crystals of molecules or chains in our tests, it missed measured formation enthalpies by 0.07 eV per atom and volumes by 3% on average. Its competing phases and elements may have used one too. Put on one zero, their energies agreed within 0.13 meV per atom in nine of ten, but about one magnetic run in fifty ended in another state."}, "notes": ["A learned potential took the relaxation's first steps, and DFT finished it. No distortion of lower symmetry was looked for, except any that an order of spins or orbitals brings, so the crystal may be unstable against one.", "The values with spin–orbit coupling rest on a further run, with no atom moved. All the others leave it out. In our tests on six compounds, our DFT code and VASP differed by 0.01 eV per atom on average in the coupling's effect on the formation energy.", "The hull is built from a list of measured and predicted phases of these elements, in the same method. Most of those were relaxed by a learned potential and then loosely by DFT, which in a few left the potential's cell as it was.", "A label such as Sb1 counts that element's sites, in the structure's order.", "The formation energy is relative to rhombohedral Sb and orthorhombic S₈.", "The gap in r²SCAN+rVV10 is typically 20 to 30% too narrow, by our tests."], "values": {"formation_energy_eV_per_atom": -0.319, "energy_above_hull_meV_per_atom": 0, "cohesive_energy_eV_per_atom": 3.28, "band_gap_eV": 1.47, "gap_is_direct": false, "least_direct_gap_eV": 1.59, "density_g_per_cm3": 4.57, "volume_Å3_per_atom": 24.71, "magnetic_order": "none", "formation_energy_with_spin_orbit_eV_per_atom": -0.309, "band_gap_with_spin_orbit_eV": 1.42, "least_direct_gap_with_spin_orbit_eV": 1.48, "dimensions_of_bonding": 1, "is_polar": false, "nearest_neighbours_Å": {"Sb–S": 2.47}, "neighbours": {"Sb1": "6 S (3 at 2.53 to 2.54 and 3 at 3.12 to 3.16 Å) [SbS₃ trigonal pyramid; 1 more S at 3.73 Å]", "Sb2": "5 S (1 at 2.47, 2 at 2.68 and 2 at 2.84 Å)", "S1": "5 Sb (1 at 2.47, 2 at 2.84 and 2 at 3.12 Å)", "S2": "3 Sb (1 at 2.53 and 2 at 2.68 Å)", "S3": "3 Sb (2 at 2.54 and 1 at 3.16 Å, the nearest two 98° apart)"}, "shortest_distances_of_other_pairs_Å": {"Sb–Sb": 3.84}, "lowest_mixture_of_other_formulas": [{"formula": "Sb4S5", "space_group": "P2_1/m", "share_of_atoms": 0.6, "formation_energy_eV_per_atom": -0.246, "structure_is_by_analogy": true}, {"formula": "SbS2", "space_group": "C2/m", "share_of_atoms": 0.4, "formation_energy_eV_per_atom": -0.259, "structure_is_by_analogy": true}], "energy_above_that_mixture_meV_per_atom": -68}, "measured": ["Measured at 293 K: a = 11.314 Å, b = 3.837 Å and c = 11.234 Å (Kyono et al., Physics and Chemistry of Minerals, 2002; COD 9007051). The relaxed volume is 1.3% larger. In the measured cell, the relaxed fractional coordinates put every atom within 0.04 Å of its measured place.", "The measured band gap is 1.7 eV, at an unstated temperature, from the onset of absorption, on a thin single-crystal flake, taken here to be of the form with space group Pnma (Yang et al., Nature Communications, 2019).", "The measured bulk modulus is 27.2 GPa, at 300 K, by x-ray diffraction under pressure, on a powder (Efthimiopoulos et al., Scientific Reports, 2016).", "The measured hardness is 0.883 GPa, a Vickers mean over 0.58 to 1.27 GPa, by microindentation, on polished sections of the mineral (Young, thesis, 1961).", "The measured melting point is 823 K (quoted by Seko et al., arXiv:1310.1546, 2013).", "The measured heat capacity is 23.95 J/(K·mol of atoms), at 298 K (assessed by Robie and Hemingway, U.S. Geological Survey Bulletin 2131, 1995).", "The measured standard entropy is 36.4 J/(K·mol of atoms), at 298 K (assessed by Robie and Hemingway, U.S. Geological Survey Bulletin 2131, 1995).", "A measured gap includes the effects of vibrations and of spin–orbit coupling, which usually narrow it, and an optical one is lower again by the exciton's binding. Where the gap is indirect, a value that isn't said to be direct or indirect may be the lowest direct gap.", "Measured: band gap 1.7 eV (orthorhombic stibnite, single crystal, optical absorption).", "Measured: band gap 1.7 eV (orthorhombic, 300 K).", "Measured: cohesive energy 3.12 eV per atom (heats of formation).", "Measured: density 4.65 g/cm³ (stibnite).", "Measured: density 4.64 g/cm³ (black, 298 K).", "Measured: density 4.6 g/cm³ (black, 298 K).", "Measured: formation enthalpy -36 kcal/mol (298 K).", "Measured: formation enthalpy -0.312 eV/atom (298 K).", "Measured: formation enthalpy -141.8 kJ/mol, or -0.2939 eV/atom (298 K).", "Measured: smallest direct gap 1.72 eV (single crystal, optical absorption).", "Measured: volume 24.22 Å³/atom (128 K, diffraction).", "Measured: volume 24.25 Å³/atom (173 K, diffraction).", "Measured: volume 24.36 Å³/atom (diffraction)."], "structure": {"cell": {"a": 11.472, "b": 3.841, "c": 11.215}, "sites": [["Sb", "4c", 0.029, 0.25, 0.1734], ["Sb", "4c", 0.3525, 0.25, 0.9652], ["S", "4c", 0.0496, 0.25, 0.6224], ["S", "4c", 0.2048, 0.25, 0.3092], ["S", "4c", 0.376, 0.25, 0.5607]], "relaxed_in": "r²SCAN+rVV10", "before_relaxation": {"source": "a measured one from the Crystallography Open Database", "space_group": "Pnma", "cell": {"a": 11.314, "b": 3.837, "c": 11.234}, "sites": [["Sb", "4c", 0.0294, 0.25, 0.174], ["Sb", "4c", 0.3506, 0.25, 0.964], ["S", "4c", 0.0498, 0.25, 0.623], ["S", "4c", 0.2078, 0.25, 0.3081], ["S", "4c", 0.3751, 0.25, 0.5612]]}}, "notes_on_the_results": {"notes": ["Through its 6 S, Sb1 shares edges with 7 Sb, and corners with 2 Sb (Sb–S–Sb 170°). Through its 5 S, Sb2 shares edges with 7 Sb, and corners with 2 Sb (Sb–S–Sb 170°).", "The strongest bonds, judged by their lengths, form chains, and the shortest contact between those is Sb–S at 3.16 Å.", "Only estimates put some other structures of this formula higher, so one may still be lower. They rest partly on a stored DFT result in ABINIT's r²SCAN, shifted by a fit to the scale of our DFT code's r²SCAN+rVV10, and partly on a structure that a learned potential relaxed, and DFT didn't. The nearest are in space groups P-1 and C2/m, and are estimated to lie about 45 and 45 meV per atom higher.", "The relaxed crystal is itself among the listed phases, one from the Materials Project, and the Materials Project or the COD lists a sample in its space group.", "No moments survive from a start with parallel spins.", "The band gap is indirect, from Γ to the zone-boundary point k = (0, 0, 0.5). At their nearest, the two edges' k-points lie 0.28 Å⁻¹ apart. The least direct gap lies at Γ. Here k is in the reciprocal axes of the conventional cell."]}, "run_times": {"relaxation_and_ground_state": ["Our DFT code, r²SCAN+rVV10 single point, 2 runs (20 atoms): 5 s (12 k-points) and 15 s (20 k-points, spin-polarised) on 4 vCPUs (AMD EPYC).", "Our DFT code, r²SCAN+rVV10 relaxation, 2 runs (20 atoms): 28 s (90 k-points, 5 steps) and 39 s (20 k-points, 8 steps) on 4 vCPUs.", "Our DFT code, r²SCAN+rVV10 single point with band energies, 2 runs (20 atoms, 20 k-points): 4 s (bands at 17 k-points) and 9 s (bands at 59 k-points) on 16 vCPUs (AMD EPYC).", "Our DFT code, r²SCAN+rVV10 single point with band energies, 2 runs (20 atoms, 20 k-points, bands at 8 k-points): 7 to 8 s each on 4 vCPUs (AMD EPYC).", "Our DFT code, r²SCAN+rVV10+SOC single point with band energies (20 atoms, 12 k-points, bands at 13 k-points): 11 s on 16 vCPUs (AMD EPYC).", "Together these used 13 vCPU-minutes."]}}